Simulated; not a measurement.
{"formula": "CdTe", "space_group": "P6_3mc", "property": "electric field gradients and quadrupole couplings", "method": {"name": "r²SCAN+rVV10", "program": "dft", "known_error": "In our tests on 74 crystals, 83 quadrupole couplings of various elements lay typically 10% from the measured ones, and within 25% four times in five, though small ones can be far off."}, "notes": ["The gradients are for atoms at rest. Vzz is the tensor's principal value of largest size.", "Spin–orbit coupling is left out, which can move the gradients at and beside Te. In our tests it moved some heavy elements' by next to nothing, and Bi's in Bi₂Se₃ by over half.", "The remaining notes are on the crystal's structure and ground state.", "The gap in r²SCAN+rVV10 is typically 20 to 30% too narrow, by our tests.", "With spin–orbit coupling a gap in r²SCAN+rVV10 is usually too narrow, so it needn't be nearer the real one than the gap without."], "values": {"sites": {"Cd": {"Vzz_1e21_V_per_m2": 0.021, "asymmetry": 0.0, "Vzz_axis": "along c (towards a neighbouring Te)"}, "Te": {"Vzz_1e21_V_per_m2": 0.86, "asymmetry": 0.0}}}, "structure": {"cell": {"a": 4.605, "c": 7.55}, "sites": [["Cd", "2b", "1/3", "2/3", 0], ["Te", "2b", "1/3", "2/3", 0.3742]], "relaxed_in": "r²SCAN+rVV10", "starting_structure": "a calculated one from the Materials Project"}, "ground_state": {"method": "r²SCAN+rVV10", "program": "dft", "energy_above_hull_meV_per_atom": 0, "magnetic_order": "none"}, "run_times": {"this_property": ["r²SCAN+rVV10 single point with electric field gradients (4 atoms, 320 k-points): 8 s on 4 vCPUs (AMD EPYC)."]}}